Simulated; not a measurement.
{"fragment": "SiCl", "formula": "SiCl", "face": "Rh(100)", "about": "Part of a network of reactions for the thermal atomic layer deposition of Rh on itself. The slab was cut from the crystal at rev-vdW-DF2's lattice (a = 3.811 Å), and is 7.6 Å thick, with its lowest 60% of atoms held. In rev-vdW-DF2 its surface energy is 14% above that of the lowest face that was tried, (111). In rev-vdW-DF2's tests of this slab with Cl, CO and an adatom, a finer k-mesh than the energies' moved an energy of adsorption by up to 0.01 eV (0.6%), a wider cell (where the site was the same) by 0.007 eV (0.4%), and more held layers by 0.02 eV (1.1%), where the percentages are of those energies' mean size.", "method": "Plane-wave PAW DFT. rev-vdW-DF2 made the structures and vibrations, from starts that learned potentials proposed, and r²SCAN+rVV10, optB88-vdW and RPBE are single points on those structures. optB88-vdW is close kin to rev-vdW-DF2, so their agreement shows little, and RPBE has no dispersion, so it binds large fragments too weakly. A star marks what is adsorbed. Each fragment is alone in its cell on a clean face, where a film that grows is crowded and rough. Energies are electronic, with no zero-point energy unless they say so. The slab is Rh80, with its lowest 48 atoms held, in a cell of 1.16 nm² by 25 Å, with a dipole correction. Its k-mesh is 2×2 shifted for structures and 3×3 for energies, which are extrapolated from a Gaussian smearing of 0.2 eV. Each energy had a search for lower electronic states. rev-vdW-DF2's also tested for a magnet, and the other methods have spin only where it found one. Free molecules and solids were relaxed in rev-vdW-DF2 too, in cells and meshes of their own, and each method has one cutoff for them and the slab. Atoms count as bonded within 1.22 times the sum of their covalent radii plus 0.1 Å, and hollows of different stacking aren't told apart. Wavenumbers are with the slab held still, so by the reduced mass the stretch of a bond to one of its atoms is too low, by up to about half where that atom is much the lighter.", "search": "The learned potential PET-MAD relaxed 40 starts, which were made by docking it at random sites. It then tried 16 changes to the lowest. Another learned potential relaxed 48 more starts. DFT relaxed 1 of the proposed structures.", "known_errors": ["Against 9 binding energies of H, O and small molecules on Ru, Rh and Ir, derived from measurements, the mean absolute error was 0.33 eV (29% of the mean size) in rev-vdW-DF2, 0.49 (43%) in r²SCAN+rVV10, 0.33 (29%) in optB88-vdW and 0.29 (25%) in RPBE. In rev-vdW-DF2, all of them were too strong. RPBE's error is mostly that of NH₃ and two alkanes, which it binds too weakly or not at all. In rev-vdW-DF2, 7 differences between them of over 0.2 eV (0.61 on average) were 25% off, and 100% had the right sign. So rev-vdW-DF2 missed our pass mark (0.2 eV and 25%, with differences under 50% off and 85% right in sign). Trends between faces are barely tested. No measured case had a halogen, a precursor or a large ligand, or was on Mo or a compound.", "A random 75 early fragments were searched again, about three times as hard and from another seed. In rev-vdW-DF2 that found a state over 0.1 eV lower (3% of a mean formation energy) in 6 of them, by at most 0.8 eV. The larger ones among them had had about 50 to 65 starts on PET-MAD, where later ones have 112."], "first_starts_that_became_something_else_on_PET-MAD": {"Cl* + Si*": 14}, "formation_energy_eV": {"reaction": "SiH4(g) + HCl(g) → SiCl* + 2.5 H2(g)", "rev-vdW-DF2": -3.57, "r²SCAN+rVV10": -3.85, "optB88-vdW": -3.47, "RPBE": -2.99, "range": "0.86 eV, 25% of their mean size (0.38 eV without RPBE)", "signs": "agree"}, "in_rev-vdW-DF2": {"bonded": "Si to 4 Rh", "bonds_to_the_slab_Å": {"Si1–Rh(s)": [2.38, 2.38, 2.38, 2.38]}, "own_bonds_Å": {"Si1–Cl2": 2.06}, "bader_charge_e": 0.59, "bader_charges_e": {"Si1": 1.3, "Cl2": -0.71}, "work_function_eV": {"clean": 5.37, "with_it": 5.55}, "d_band_centre_of_the_bonded_atoms_when_clean_eV": -1.69, "largest_move_of_a_slab_atom_Å": 0.05, "wavenumbers_cm-1": "61 61 197 250 251 556", "structure_Å": "Si1 0.00 0.00 1.43; Cl2 0.00 0.01 3.49; Rh(s) 1.37 -1.37 0.05; Rh(s) 1.37 1.37 0.05; Rh(s) -1.37 -1.37 0.05; Rh(s) -1.37 1.37 0.05"}, "run_times": ["a search for a fragment's poses with the learned potential PET-MAD (82 atoms): 165 s on 16 vCPUs (AMD EPYC).", "relaxations with a learned potential, and not DFT (82 atoms): 8 s on one shared H100.", "rev-vdW-DF2 relaxation of a slab, 2 runs (80 to 82 atoms): 67 to 70 s each on 16 vCPUs (AMD EPYC, Intel Xeon).", "rev-vdW-DF2 single point on a slab, with a search for lower electronic states, 3 runs (80 to 82 atoms): 36 to 509 s each on 16 vCPUs (AMD EPYC).", "r²SCAN+rVV10 single point on a slab, with a search for lower electronic states, 2 runs (80 to 82 atoms): 157 to 214 s each on 16 vCPUs (AMD EPYC).", "optB88-vdW single point on a slab, with a search for lower electronic states, 2 runs (80 to 82 atoms): 99 to 129 s each on 16 vCPUs (Intel Xeon).", "RPBE single point on a slab, with a search for lower electronic states, 2 runs (80 to 82 atoms): 48 to 153 s each on 16 vCPUs (AMD EPYC, Intel Xeon).", "rev-vdW-DF2 force constants of an adsorbate by finite differences in the DFT code (82 atoms): 244 s on 16 vCPUs (AMD EPYC)."]}